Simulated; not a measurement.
{"material": "YPd₃ on O-terminated diamond(001)", "family": "contacts to diamond", "design": {"semiconductor": "diamond", "face": "(001)", "contact": "YPd3", "termination": "O"}, "name": "YPd₃ on O-terminated diamond(001)", "semiconductor": "diamond", "semiconductor_face": "(001)", "contact": "YPd3", "contact_structure": "relaxed from COD 1522384", "contact_space_group": "Pm-3m", "spin": "none, so any magnetic order is left out", "terminating_element": "O", "segregated_element": null, "method": "Periodic cells of alternating semiconductor and contact, each with two interfaces and its own orientation of the contact, which takes the strain. The learned potential PET-MAD chose each cell's endings and arrangement. Our DFT code then relaxed all but the semiconductor's middle in r²SCAN (PAW, 480 eV). A barrier joins r²SCAN's Fermi level to the bulk's HSE06 band edges through the electrostatic potential in that middle, with spin–orbit coupling in the valence edge. It and the interface energy are means of the cell's two interfaces. The interface energy is against the bulk semiconductor and the strained contact, whose strain energy is the learned potential's, at the chemical potentials given, which are in the middle of any range that is left free, and against the pure element for any added atoms. That with no reservoir has each cell at the potentials that favour it least, of those that the two crystals allow. A relaxation has settled once its forces are under 0.12 eV/Å and the next step promises under 0.03 eV, or once they are under 0.35 eV/Å and two steps have gained under 0.03 eV.", "check_against_measurements": {"summary": "This method failed its comparison with measurements on such contacts. Against published hole barriers of 38 contacts on bare or terminated diamond, it was 0.62 eV off (root mean square), and 0.31 eV too high on average. The difference between two contacts or terminations was 0.66 eV off, which ties with the 0.67 eV of predicting none. Compounds and interface energies are unchecked. That comparison came before terminated faces were made to keep their order, and a rerun of most of those cases was no better. The calculated gap is 5.30 eV, against a measured 5.47 (as quoted by Baumann and Nemanich, Journal of Applied Physics 83, 2072, 1998). So these values are this method's, and aren't known to be a real contact's.", "properties": {}}, "notes": ["with one cell, the barrier is that of the arrangement found, and another search could give a different one", "the interface energy includes the added atoms' binding, against their own gas or crystal, so it can be negative", "every interface is clean and at 0 K; the search lets the outer 3 to 4 Å of each crystal mix, which for a reactive metal can take up most or all of the contact, as that may be only 11 Å thick", "the search is short and can miss the lowest arrangement, and the barriers have no image lowering or band bending", "the k-mesh is shifted to leave out the zone's centre, so states at a band's very edge aren't sampled; a negative barrier means that the Fermi level lies in the band, and its size is rough", "VASP supplied the band edges' small steps from the k-mesh to the true extrema, and the spin–orbit shift", "each face has one terminating atom for each of its outer atoms, and the search favoured arrangements that keep that layer on it under the contact"], "electron_barrier_eV": 4.14, "hole_barrier_eV": 1.15, "hse06_band_gap_eV": 5.3, "interface_energy_J_per_m2": -3.33, "interface_energy_with_no_reservoir_J_per_m2": -2.57, "values_are": "means over the cells", "cells_without_a_result": 0, "barrier_standard_error_eV": 0.52, "barrier_standard_error_is": "from the 0.52 eV by which such a contact's cells usually scatter", "chemical_potentials_against_the_elements_eV": {"C": 0.0, "Y": -1.81, "Pd": -0.6}, "cells": [{"contact_face": "(100)", "contact_strains_percent": [-2.8, -2.8], "area_angstrom2": 31.7, "formula": "C100O10Pd19Y8", "electron_barrier_eV": 4.14, "hole_barrier_eV": 1.15, "interface_energy_J_per_m2": -3.33, "rough_electron_barriers_at_the_semiconductors_upper_and_lower_faces_from_the_field_in_its_middle_eV": [4.2, 4.09], "k_mesh": [6, 6, 1], "largest_force_eV_per_angstrom": 0.281, "relaxation_settled": true, "thickest_mixed_layer_angstrom": 0.0, "contact_atoms": 27, "contact_atoms_over_3.6_angstrom_from_the_semiconductors": 20, "structure_from_the_learned_potential": {"lattice_angstrom": [[2.518, 5.035, 0.0], [-5.035, 2.518, 0.0], [-0.327, -2.331, 35.497]], "species": ["Pd", "Pd", "Pd", "Pd", "Pd", "Y", "Y", "O", "O", "O", "O", "O", "C", "C", "C", "C", "C", "C", "C", "C", "C", "C", "C", "C", "C", "C", "C", "C", "C", "C", "C", "C", "C", "C", "C", "C", "C", "C", "C", "C", "C", "C", "C", "C", "C", "C", "C", "C", "C", "C", "C", "C", "C", "C", "C", "C", "C", "C", "C", "C", "C", "C", "C", "C", "C", "C", "C", "C", "C", "C", "C", "C", "C", "C", "C", "C", "C", "C", "C", "C", "C", "C", "C", "C", "C", "C", "C", "C", "C", "C", "C", "C", "C", "C", "C", "C", "C", "C", "C", "C", "C", "C", "C", "C", "C", "C", "C", "C", "C", "C", "C", "C", "O", "O", "O", "O", "O", "Y", "Y", "Pd", "Pd", "Pd", "Pd", "Pd", "Pd", "Y", "Y", "Pd", "Pd", "Pd", "Pd", "Pd", "Pd", "Y", "Y", "Pd", "Pd"], "cartesian_positions_angstrom": [[1.452, 3.13, -13.026], [-1.096, 4.414, -13.022], [-2.27, 1.92, -12.981], [0.193, 0.676, -12.958], [-1.678, 6.4, -11.15], [0.538, 4.517, -10.711], [-2.83, 3.823, -10.557], [1.21, 2.798, -9.359], [-1.225, 5.049, -9.329], [-3.806, 2.584, -9.214], [-1.276, 2.783, -9.186], [1.316, 5.363, -9.038], [1.25, 3.041, -8.009], [-1.234, 5.474, -8.005], [-1.261, 2.562, -7.993], [-3.778, 2.09, -7.973], [1.266, 4.708, -7.874], [-2.515, 5.13, -7.176], [0.003, 2.576, -7.18], [-2.516, 2.458, -7.152], [-0.005, 5.048, -7.09], [-2.5, 7.47, -7.075], [-2.53, 3.798, -6.301], [0.027, 1.256, -6.285], [-0.053, 3.791, -6.212], [-2.482, 1.254, -6.201], [-2.512, 6.286, -6.158], [-3.772, 3.788, -5.373], [-1.277, 3.781, -5.345], [-1.237, 1.26, -5.349], [1.247, 3.776, -5.315], [-1.248, 6.291, -5.306], [1.253, 2.518, -4.452], [-1.259, 2.514, -4.456], [-3.771, 2.529, -4.456], [1.264, 5.042, -4.446], [-1.261, 5.035, -4.442], [0.0, 5.036, -3.561], [-2.518, 2.518, -3.561], [-2.518, 5.036, -3.561], [0.0, 0.0, -3.561], [0.0, 2.518, -3.561], [0.0, 6.294, -2.67], [-2.518, 3.777, -2.67], [-2.518, 6.294, -2.67], [0.0, 1.259, -2.67], [0.0, 3.777, -2.67], [1.259, 3.777, -1.78], [-1.259, 1.259, -1.78], [-1.259, 3.777, -1.78], [-1.259, 6.294, -1.78], [-3.777, 3.777, -1.78], [1.259, 5.036, -0.89], [-1.259, 2.518, -0.89], [-1.259, 5.036, -0.89], [-3.777, 2.518, -0.89], [1.259, 2.518, -0.89], [-2.518, 5.036, 0.0], [0.0, 0.0, 0.0], [0.0, 2.518, 0.0], [0.0, 5.036, 0.0], [-2.518, 2.518, 0.0], [-2.518, 6.294, 0.89], [0.0, 1.259, 0.89], [0.0, 3.777, 0.89], [-2.518, 1.259, 0.89], [-2.518, 3.777, 0.89], [-1.259, 3.777, 1.78], [-1.259, 6.294, 1.78], [-3.777, 3.777, 1.78], [1.259, 3.777, 1.78], [-1.259, 1.259, 1.78], [-1.259, 5.036, 2.67], [-3.777, 2.518, 2.67], [1.259, 2.518, 2.67], [1.259, 5.036, 2.67], [-1.259, 2.518, 2.67], [0.0, 2.518, 3.561], [0.0, 5.036, 3.561], [-2.518, 2.518, 3.561], [-2.518, 5.036, 3.561], [0.0, 0.0, 3.561], [-0.002, 1.257, 4.448], [-2.525, 1.255, 4.447], [-2.52, 3.78, 4.449], [-0.005, 3.779, 4.455], [-2.524, 6.294, 4.449], [-1.262, 1.259, 5.324], [-1.272, 6.292, 5.338], [-3.774, 3.78, 5.345], [1.251, 3.774, 5.346], [-1.262, 3.777, 5.349], [1.244, 5.047, 6.194], [-3.775, 2.52, 6.209], [-1.283, 5.036, 6.235], [-1.234, 2.51, 6.23], [1.254, 2.513, 6.264], [-0.019, 0.021, 7.054], [-0.037, 5.042, 7.087], [-2.461, 2.494, 7.091], [-2.551, 5.044, 7.175], [0.016, 2.5, 7.193], [-2.539, 6.384, 7.954], [-2.514, 1.246, 7.979], [-0.003, 3.838, 8.034], [-2.524, 3.718, 8.054], [0.008, 1.174, 8.079], [-1.271, 6.618, 8.75], [1.259, 4.202, 8.864], [-1.257, 3.741, 8.862], [-3.755, 3.247, 8.905], [-1.281, 0.824, 8.91], [-1.316, 5.935, 9.896], [-1.237, 3.479, 10.051], [1.285, 3.703, 10.1], [-1.293, 1.214, 10.244], [-3.724, 3.462, 10.258], [0.301, 2.448, 11.44], [-3.104, 1.69, 11.632], [1.651, 4.933, 12.175], [-1.942, 4.214, 12.264], [-1.368, 2.083, 14.048], [-3.92, 3.359, 14.052], [-0.126, 4.615, 14.182], [-2.66, 5.884, 14.185], [0.484, 2.704, 16.2], [-0.749, 6.525, 16.184], [1.754, 5.243, 16.222], [-2.023, 3.99, 16.21], [-0.13, 4.612, 18.299], [-3.909, 3.354, 18.317], [-2.651, 5.872, 18.297], [-1.39, 2.096, 18.319], [0.511, 2.741, 20.423], [-0.776, 6.468, 20.403], [1.764, 5.252, 20.416], [-2.023, 3.978, 20.397]]}, "structure_relaxed_in_r2scan": {"lattice_angstrom": [[2.518, 5.035, 0.0], [-5.035, 2.518, 0.0], [-0.268, -2.315, 35.371]], "species": ["Pd", "Pd", "Pd", "Pd", "Pd", "Y", "Y", "O", "O", "O", "O", "O", "C", "C", "C", "C", "C", "C", "C", "C", "C", "C", "C", "C", "C", "C", "C", "C", "C", "C", "C", "C", "C", "C", "C", "C", "C", "C", "C", "C", "C", "C", "C", "C", "C", "C", "C", "C", "C", "C", "C", "C", "C", "C", "C", "C", "C", "C", "C", "C", "C", "C", "C", "C", "C", "C", "C", "C", "C", "C", "C", "C", "C", "C", "C", "C", "C", "C", "C", "C", "C", "C", "C", "C", "C", "C", "C", "C", "C", "C", "C", "C", "C", "C", "C", "C", "C", "C", "C", "C", "C", "C", "C", "C", "C", "C", "C", "C", "C", "C", "C", "C", "O", "O", "O", "O", "O", "Y", "Y", "Pd", "Pd", "Pd", "Pd", "Pd", "Pd", "Y", "Y", "Pd", "Pd", "Pd", "Pd", "Pd", "Pd", "Y", "Y", "Pd", "Pd"], "cartesian_positions_angstrom": [[1.408, 3.099, -12.973], [-1.144, 4.374, -12.973], [-2.33, 1.882, -12.938], [0.125, 0.661, -12.891], [-1.716, 6.368, -11.101], [0.511, 4.511, -10.709], [-2.842, 3.798, -10.539], [1.211, 2.778, -9.361], [-1.238, 5.031, -9.317], [-3.804, 2.551, -9.216], [-1.276, 2.76, -9.178], [1.324, 5.341, -9.066], [1.247, 3.033, -8.006], [-1.252, 5.448, -7.994], [-1.265, 2.548, -7.98], [-3.778, 2.081, -7.962], [1.265, 4.706, -7.888], [-2.527, 5.12, -7.169], [0.004, 2.569, -7.178], [-2.519, 2.454, -7.146], [-0.008, 5.042, -7.1], [-2.504, 7.469, -7.088], [-2.54, 3.79, -6.298], [0.02, 1.246, -6.288], [-0.056, 3.79, -6.211], [-2.473, 1.243, -6.199], [-2.512, 6.285, -6.158], [-3.781, 3.778, -5.377], [-1.284, 3.778, -5.35], [-1.237, 1.26, -5.342], [1.246, 3.776, -5.316], [-1.245, 6.284, -5.31], [1.253, 2.512, -4.456], [-1.26, 2.52, -4.454], [-3.771, 2.517, -4.453], [1.263, 5.037, -4.443], [-1.261, 5.03, -4.441], [0.0, 5.036, -3.561], [-2.518, 2.518, -3.561], [-2.518, 5.036, -3.561], [0.0, 0.0, -3.561], [0.0, 2.518, -3.561], [0.0, 6.294, -2.67], [-2.518, 3.777, -2.67], [-2.518, 6.294, -2.67], [0.0, 1.259, -2.67], [0.0, 3.777, -2.67], [1.259, 3.777, -1.78], [-1.259, 1.259, -1.78], [-1.259, 3.777, -1.78], [-1.259, 6.294, -1.78], [-3.777, 3.777, -1.78], [1.259, 5.036, -0.89], [-1.259, 2.518, -0.89], [-1.259, 5.036, -0.89], [-3.777, 2.518, -0.89], [1.259, 2.518, -0.89], [-2.518, 5.036, 0.0], [0.0, 0.0, 0.0], [0.0, 2.518, 0.0], [0.0, 5.036, 0.0], [-2.518, 2.518, 0.0], [-2.518, 6.294, 0.89], [0.0, 1.259, 0.89], [0.0, 3.777, 0.89], [-2.518, 1.259, 0.89], [-2.518, 3.777, 0.89], [-1.259, 3.777, 1.78], [-1.259, 6.294, 1.78], [-3.777, 3.777, 1.78], [1.259, 3.777, 1.78], [-1.259, 1.259, 1.78], [-1.259, 5.036, 2.67], [-3.777, 2.518, 2.67], [1.259, 2.518, 2.67], [1.259, 5.036, 2.67], [-1.259, 2.518, 2.67], [0.0, 2.518, 3.561], [0.0, 5.036, 3.561], [-2.518, 2.518, 3.561], [-2.518, 5.036, 3.561], [0.0, 0.0, 3.561], [0.002, 1.259, 4.45], [-2.515, 1.258, 4.448], [-2.51, 3.779, 4.456], [-0.0, 3.777, 4.453], [-2.523, 6.292, 4.453], [-1.255, 1.264, 5.335], [-1.263, 6.294, 5.335], [-3.769, 3.776, 5.346], [1.25, 3.778, 5.35], [-1.251, 3.774, 5.354], [1.246, 5.048, 6.206], [-3.765, 2.517, 6.214], [-1.282, 5.037, 6.237], [-1.233, 2.512, 6.245], [1.26, 2.511, 6.267], [-0.008, 0.008, 7.055], [-0.042, 5.049, 7.09], [-2.461, 2.498, 7.102], [-2.544, 5.048, 7.178], [0.022, 2.498, 7.19], [-2.534, 6.376, 7.982], [-2.512, 1.248, 7.991], [0.006, 3.833, 8.029], [-2.524, 3.723, 8.063], [0.003, 1.172, 8.07], [-1.266, 6.618, 8.779], [1.257, 4.206, 8.87], [-1.25, 3.742, 8.845], [-3.763, 3.249, 8.9], [-1.276, 0.844, 8.899], [-1.319, 5.98, 9.95], [-1.222, 3.534, 10.046], [1.284, 3.735, 10.125], [-1.293, 1.255, 10.223], [-3.732, 3.48, 10.259], [0.293, 2.462, 11.42], [-3.098, 1.653, 11.682], [1.694, 4.976, 12.086], [-1.984, 4.167, 12.208], [-1.348, 2.064, 14.007], [-3.924, 3.349, 14.002], [-0.106, 4.597, 14.084], [-2.654, 5.884, 14.098], [0.497, 2.707, 16.156], [-0.748, 6.494, 16.136], [1.765, 5.237, 16.159], [-2.018, 3.966, 16.099], [-0.13, 4.598, 18.239], [-3.895, 3.345, 18.246], [-2.641, 5.852, 18.237], [-1.385, 2.092, 18.249], [0.518, 2.726, 20.326], [-0.765, 6.467, 20.31], [1.771, 5.239, 20.367], [-2.011, 3.968, 20.37]]}}], "notes_on_the_results": {"notes": ["the search could add or remove atoms at the chemical potentials given, as if from a reservoir, and the interface energy includes what that gained; had the two crystals been their only source, with pure elements left over, the same cells would give −2.57 J/m², or less if those elements reacted in turn"]}, "run_times": ["structure search with the learned potential PET-MAD (137 atoms): 1,100 s on 16 vCPUs (AMD EPYC).", "r²SCAN relaxation in our DFT code (137 atoms): 115 s on 16 vCPUs (AMD EPYC).", "r²SCAN single point in our DFT code (137 atoms): 514 s on 16 vCPUs (AMD EPYC)."]}